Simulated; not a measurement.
{"formula": "Ba2V5O8(PO4)4", "space_group": "Cm", "property": "relaxed structure and formation energy", "method": {"name": "r²SCAN+U (U = 1 eV on V)", "program": "dft", "known_error": "On oxides and halides with a U in our tests, it missed measured formation enthalpies by 0.03 eV per atom and volumes by 1% on average. Its competing phases and elements may have used any of our builds. Put on one zero, their energies agreed within 0.13 meV per atom in nine of ten, but about one magnetic run in fifty ended in another state."}, "notes": ["A learned potential took the relaxation's first steps, and DFT finished it. No distortion of lower symmetry was looked for, except any that an order of spins or orbitals brings, so the crystal may be unstable against one.", "The hull is built from a list of measured and predicted phases of these elements, in the same method. Most of those were relaxed by a learned potential and then loosely by DFT, which in a few left the potential's cell as it was.", "The energies of the metals with a U, and of O₂, F₂ and Cl₂, each have a shift that is fitted to measured formation enthalpies.", "A label such as Ba1 counts that element's sites, in the structure's order.", "The formation energy is relative to bcc Ba, V's fitted energy, black P (measured enthalpies usually start from red P or else from white P, which lies higher) and O₂'s fitted energy.", "Our list of phases has no other structure of this formula, so none was compared.", "In our tests on six oxides and oxyhalides of Ti or V with one d electron, the gap in r²SCAN with a U was 0.1 to 0.7 eV too narrow in three, but about 0.8 too wide in the three whose measured gaps are only 0.1 to 0.2 eV.", "r²SCAN+U can choose the wrong magnetic order, or give one to a crystal that really has none.", "A U can give moments to a compound with one d electron that really has none, as it does the metal SrVO₃, and VO₂, whose ions really pair."], "caution": "Some of these results are doubtful; see the notes after them.", "structure": {"cell": {"a": 12.336, "b": 23.038, "c": 7.667, "beta": 113.87}, "sites": [["Ba", "2a", -0.0013, 0, 0.0001], ["Ba", "2a", 0.1482, 0, 0.5806], ["Ba", "4b", 0.0461, 0.2517, 0.5362], ["V", "2a", 0.3501, 0, 0.2072], ["V", "2a", 0.6929, 0, 0.8264], ["V", "4b", 0.226, 0.1884, 0.2724], ["V", "4b", 0.2415, 0.3616, 0.3308], ["V", "4b", 0.3383, 0.1444, 0.7345], ["V", "4b", 0.3559, 0.3177, 0.7991], ["P", "4b", 0.1116, 0.1325, 0.854], ["P", "4b", 0.1183, 0.37, 0.8495], ["P", "4b", 0.4533, 0.128, 0.219], ["P", "4b", 0.472, 0.3683, 0.2219], ["O", "2a", 0.2401, 0, 0.2743], ["O", "2a", 0.2939, 0, 0.9782], ["O", "2a", 0.779, 0, 0.714], ["O", "2a", 0.7828, 0, 0.0473], ["O", "4b", 0.0007, 0.3373, 0.7607], ["O", "4b", 0.0094, 0.1785, 0.8023], ["O", "4b", 0.0212, 0.0732, 0.2969], ["O", "4b", 0.0672, 0.1798, 0.2688], ["O", "4b", 0.0655, 0.0731, 0.7813], ["O", "4b", 0.0829, 0.3507, 0.321], ["O", "4b", 0.1032, 0.4324, 0.7716], ["O", "4b", 0.1702, 0.3724, 0.0657], ["O", "4b", 0.1775, 0.1313, 0.0736], ["O", "4b", 0.1871, 0.1597, 0.757], ["O", "4b", 0.1987, 0.3351, 0.7782], ["O", "4b", 0.2104, 0.253, 0.1927], ["O", "4b", 0.2682, 0.4249, 0.4051], ["O", "4b", 0.2833, 0.194, 0.5181], ["O", "4b", 0.2941, 0.3165, 0.5463], ["O", "4b", 0.3164, 0.0819, 0.6386], ["O", "4b", 0.3619, 0.2528, 0.8708], ["O", "4b", 0.3859, 0.1719, 0.2903], ["O", "4b", 0.3878, 0.3425, 0.307], ["O", "4b", 0.4061, 0.373, -0.0004], ["O", "4b", 0.411, 0.1276, 0.0058], ["O", "4b", 0.442, 0.0664, 0.2912]], "relaxed_in": "r²SCAN+U (U = 1 eV on V)", "before_relaxation": {"source": "a calculated one from the Materials Project", "space_group": "Cm", "cell": {"a": 12.51, "b": 23.411, "c": 7.816, "beta": 113.65}, "sites": [["Ba", "2a", 0, 0, 0], ["Ba", "2a", 0.1466, 0, 0.5794], ["Ba", "4b", 0.0447, 0.2519, 0.5365], ["V", "2a", 0.3508, 0, 0.2076], ["V", "2a", 0.6948, 0, 0.8253], ["V", "4b", 0.2255, 0.1868, 0.2733], ["V", "4b", 0.24, 0.362, 0.3287], ["V", "4b", 0.3393, 0.143, 0.739], ["V", "4b", 0.3558, 0.3184, 0.7988], ["P", "4b", 0.1114, 0.1326, 0.8525], ["P", "4b", 0.1195, 0.3699, 0.8508], ["P", "4b", 0.4531, 0.128, 0.219], ["P", "4b", 0.4713, 0.3687, 0.2219], ["O", "2a", 0.241, 0, 0.2776], ["O", "2a", 0.2924, 0, 0.9787], ["O", "2a", 0.783, 0, 0.7144], ["O", "2a", 0.7844, 0, 0.0465], ["O", "4b", 0.0014, 0.3388, 0.76], ["O", "4b", 0.0083, 0.1776, 0.7966], ["O", "4b", 0.0178, 0.0726, 0.292], ["O", "4b", 0.0675, 0.1785, 0.2742], ["O", "4b", 0.0678, 0.0732, 0.7839], ["O", "4b", 0.0817, 0.3507, 0.3206], ["O", "4b", 0.1082, 0.4316, 0.773], ["O", "4b", 0.1686, 0.3721, 0.0642], ["O", "4b", 0.1749, 0.1323, 0.0701], ["O", "4b", 0.1871, 0.1599, 0.758], ["O", "4b", 0.1992, 0.3336, 0.7829], ["O", "4b", 0.2097, 0.2521, 0.1952], ["O", "4b", 0.2656, 0.4263, 0.4012], ["O", "4b", 0.2833, 0.1924, 0.5168], ["O", "4b", 0.2928, 0.3183, 0.5455], ["O", "4b", 0.3161, 0.0791, 0.6463], ["O", "4b", 0.3636, 0.2525, 0.8673], ["O", "4b", 0.3857, 0.1712, 0.2907], ["O", "4b", 0.3866, 0.3432, 0.305], ["O", "4b", 0.4077, 0.3719, 0.0017], ["O", "4b", 0.4119, 0.1286, 0.0092], ["O", "4b", 0.4423, 0.0666, 0.2886]]}}, "values": {"formation_energy_eV_per_atom": -2.614, "energy_above_hull_meV_per_atom": 12, "band_gap_eV": 0.4, "gap_is_direct": false, "least_direct_gap_eV": 0.59, "density_g_per_cm3": 3.46, "volume_Å3_per_atom": 14.23, "magnetic_order": "ferromagnetic", "kind_of_order_is_decided_in_this_method": false, "net_moment_μB_per_formula_unit": 1.0, "dimensions_of_bonding": 3, "is_polar": true, "nearest_neighbours_Å": {"P–O": 1.5, "V–O": 1.55, "Ba–O": 2.7}, "neighbours": {"Ba1": "9 O at 2.71 to 3.14 Å [3 more O at 3.65 to 3.71 Å]", "Ba2": "8 O at 2.70 to 2.99 Å", "Ba3": "9 O at 2.73 to 3.27 Å [2 more O at 3.38 to 3.43 Å]", "V1 and V2": "4 O (2 at 1.61 to 1.63 and 2 at 1.86 Å, the nearest two 104 to 107° apart) [VO₄ tetrahedron, uneven bonds, angles 104 to 114°]", "V3 and V6": "5 O at 1.58 to 1.96 Å", "V4": "5 O (1 at 1.55 and 4 at 1.83 to 1.94 Å) [VO₅ square pyramid]", "V5": "5 O (1 at 1.59 and 4 at 1.90 to 1.98 Å) [VO₅ square pyramid]", "P1, P2, P3 and P4": "4 O at 1.50 to 1.57 Å", "O1": "1 V at 1.63 Å and 2 Ba at 2.87 and 2.99 Å", "O2, O3, O4 and O20": "1 V at 1.59 to 1.62 Å and 1 Ba at 2.70 to 2.84 Å", "O5, O6, O8, O10, O14, O15, O22 and O23": "1 P at 1.53 to 1.57 Å, 1 V at 1.89 to 1.98 Å (P–O–V 133 to 149°) and 1 Ba at 2.73 to 2.97 Å", "O7 and O9": "1 P at 1.50 Å and 2 Ba at 2.70 to 2.75 Å", "O11, O12, O13, O25 and O26": "1 P at 1.50 to 1.55 Å and 1 V at 1.86 to 1.94 Å (P–O–V 135 to 170°)", "O16, O17 and O21": "1 V at 1.55 to 1.59 Å", "O18": "2 V at 1.73 and 1.90 Å (139° apart) and 1 Ba at 3.27 Å", "O19": "2 V at 1.77 and 1.83 Å (145° apart)", "O24": "1 P at 1.57 Å, 1 V at 1.90 Å (P–O–V 134°) and 1 Ba at 3.14 Å"}, "shortest_distances_of_other_pairs_Å": {"V–V": 3.4, "Ba–V": 3.45, "Ba–P": 3.5}, "lowest_mixture_of_other_formulas": [{"formula": "BaV(PO4)2", "space_group": "C2/m", "share_of_atoms": 0.343, "formation_energy_eV_per_atom": -2.812, "structure_is_from": "OQMD"}, {"formula": "BaVO2(PO4)", "space_group": "P2_1/c", "share_of_atoms": 0.257, "formation_energy_eV_per_atom": -2.813, "structure_is_from": "the Materials Project"}, {"formula": "VO(PO4)", "space_group": "P4/n", "share_of_atoms": 0.2, "formation_energy_eV_per_atom": -2.397, "structure_is_from": "the Materials Project"}, {"formula": "V2O5", "space_group": "P4/n", "share_of_atoms": 0.2, "formation_energy_eV_per_atom": -2.296, "structure_is_from": "our own calculations"}], "energy_above_that_mixture_meV_per_atom": 12}, "notes_on_the_results": {"notes": ["The lowest orders that were compared lie within 1 meV per magnetic atom of each other, so in this method the crystal would order only below about 10 K, if at all, unless other pairs of spins couple more strongly.", "Through its 9 O, Ba1 shares a face with 1 Ba, edges with 1 Ba, 1 V and 2 P, and corners with 3 V and 2 P. Through its 8 O, Ba2 shares a face with 1 Ba, an edge with 1 Ba, and corners with 4 V and 4 P. Through its 9 O, Ba3 shares edges with 2 V and 4 P, and corners with 6 V. Through its 4 to 5 O, each V shares an edge with 0 to 1 Ba, and corners with 0 to 3 Ba, 0 to 1 V (V–O–V 139 to 145°) and 2 to 3 P. Through its 4 O, P1 shares an edge with 1 Ba, and corners with 2 Ba and 3 V. Through their 4 O, P2 and P3 each share an edge with 1 Ba, and corners with 4 V. Through its 4 O, P4 shares edges with 2 Ba, and corners with 1 Ba and 3 V.", "The V₂O₅ in the mixture lies 11 meV per atom below a measured form, which is in space group Pmmn (COD 2020756).", "The relaxed crystal is itself among the listed phases, one from the Materials Project, and the Materials Project or the COD lists a sample in its space group.", "The magnetic order is undecided, since the lowest states are too close to rank with confidence.", "Occupations of the d shells' natural orbitals, out of 1 for each spin, with U = 1 eV on V: V1, 0.39, 0.35, 0.32, 0.29, 0.27 in both spins; V2, 0.40, 0.35, 0.31, 0.29, 0.28 in both spins; V3, majority 0.40, 0.38, 0.34, 0.31, 0.29 and minority 0.37, 0.33, 0.29 × 2, 0.19; V4, majority 0.40, 0.34, 0.33, 0.30, 0.22 and minority 0.40, 0.33, 0.32, 0.30, 0.20. Other sites are left out.", "The electrons with a U may settle in several states, and this is the lowest that a search found in this cell.", "The band gap is indirect, from the zone-boundary point k = (0.5, 0.5, −0.5) to the zone-boundary point k = (0.5, 0.5, 0). Both edges of the gap belong to the majority spin. The least direct gap within one spin lies at Γ. Here k is in the reciprocal axes of the conventional cell."]}, "run_times": {"relaxation_and_ground_state": ["The learned potential PET-OMat, first guess at the structure, which DFT may not use (70 atoms): 17 s on 4 vCPUs (Intel Xeon).", "r²SCAN+U single point, 24 runs: from 25 s (70 atoms, 6 k-points, spin-polarised, light settings) to 4.7 min (140 atoms, 12 k-points, spin-polarised, light settings) on 16 vCPUs, summing to 56 min.", "r²SCAN+U search for the lowest filling of the orbitals, 2 runs (70 atoms, 4 k-points, spin-polarised, light settings): 63 to 72 s each on 16 vCPUs (Intel Xeon).", "r²SCAN+U relaxation, 3 runs (70 atoms): from 46 s (45 k-points, 2 steps) to 2.4 min (24 k-points, spin-polarised, 10 steps) on 16 vCPUs (AMD EPYC), summing to 5.0 min.", "r²SCAN+U single point with band energies, 2 runs (70 atoms, 45 k-points, spin-polarised): 2.5 min (bands at 31 k-points) and 8.2 min (bands at 82 k-points) on 16 vCPUs.", "Together these used 20 vCPU-hours."]}}